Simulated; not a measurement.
{"series": "The intrinsic stacking fault on (1 1 1) in zinc-blende ZnSe, by biaxial strain", "what_changes": "the biaxial strain", "about": "These values are gathered from the members' own records, and the series may have further members that aren't given here. A pair of members is compared in the methods that have both. The methods disagree on it if two put it in opposite orders, each by more than any stated margin, and it's otherwise too close to tell if one is within that margin. Signs are counted likewise. A percentage is null where the mean size is within the margin. Agreement between methods doesn't show that they're right.", "quantities": [{"quantity": "the fault's energy, in mJ/m²", "methods_and_checks": [{"for": ["−2% of biaxial strain", "+2% of biaxial strain"], "about": "r²SCAN relaxed a member in the DFT code, with plane waves and PAW, and any other functional is a single point on that structure, scaled to its own volume but for HSE06 and TASK. The strain lies in the fault's plane, and the crystal is free along the normal. Against measured intrinsic, I2 and single Shockley faults in 20 semiconductors, the median error was 10% (6 mJ/m²) in r²SCAN, 11% in HSE06, 18% in PBEsol and 29% in LDA. r²SCAN missed by a factor of 1.7 to 4.6 in ZnO, where it was low, and in GaN, InN, BeO, ZnS and ZnSe, where it was high. Other stackings' energies weren't checked. The effect of strain or of carriers hasn't been checked against measurements."}, {"for": ["none"], "about": "r²SCAN relaxed a member in the DFT code, with plane waves and PAW, and any other functional is a single point on that structure, scaled to its own volume but for HSE06 and TASK. Against measured intrinsic, I2 and single Shockley faults in 20 semiconductors, the median error was 10% (6 mJ/m²) in r²SCAN, 11% in HSE06, 18% in PBEsol and 29% in LDA. r²SCAN missed by a factor of 1.7 to 4.6 in ZnO, where it was low, and in GaN, InN, BeO, ZnS and ZnSe, where it was high. Other stackings' energies weren't checked."}], "members": [{"member": "−2% of biaxial strain", "r2SCAN": 13.3, "HSE06": 9.0, "PBEsol": 13.4, "LDA": 14.9}, {"member": "none", "r2SCAN": 19.0, "HSE06": 13.2, "PBEsol": 19.6, "LDA": 23.0}, {"member": "+2% of biaxial strain", "r2SCAN": 23.8, "HSE06": 16.6, "PBEsol": 24.8, "LDA": 29.9}], "agreement": {"margin": 2.0, "all methods": {"on_each_member's_sign": {"agree": 3, "disagree": 0}, "on_each_pair's_order": {"agree": 3, "disagree": 0}}, "HSE06 against r2SCAN": {"on_each_member's_sign": {"agree": 3, "disagree": 0}, "on_each_pair's_order": {"agree": 3, "disagree": 0}, "mean_difference": -5.77, "mean_absolute_difference_as_percent_of_the_mean_size": 30.8, "mean_absolute_difference_in_changes_between_members_as_percent_of_their_mean_size": 27.6}, "PBEsol against r2SCAN": {"on_each_member's_sign": {"agree": 3, "disagree": 0}, "on_each_pair's_order": {"agree": 3, "disagree": 0}, "mean_difference": 0.567, "mean_absolute_difference_as_percent_of_the_mean_size": 3.0, "mean_absolute_difference_in_changes_between_members_as_percent_of_their_mean_size": 8.6}, "LDA against r2SCAN": {"on_each_member's_sign": {"agree": 3, "disagree": 0}, "on_each_pair's_order": {"agree": 3, "disagree": 0}, "mean_difference": 3.9, "mean_absolute_difference_as_percent_of_the_mean_size": 20.9, "mean_absolute_difference_in_changes_between_members_as_percent_of_their_mean_size": 42.9}}}, {"quantity": "the narrowing of the gap in the repeated cell, in eV", "methods_and_checks": [{"for": ["−2% of biaxial strain", "+2% of biaxial strain"], "about": "Repeating the fault confines an edge that it doesn't bind, which lessens a narrowing or makes it negative. A lone fault has no such part. r²SCAN relaxed a member in the DFT code, with plane waves and PAW, and any other functional is a single point on that structure, scaled to its own volume but for HSE06 and TASK. Against 12 measured falls of an exciton's energy at stacking faults, HSE06's narrowing had a median error of 23% (0.03 eV). It was within 15% for six of seven faults in 4H-SiC and 78% too large for the (4,1) fault, and 31 to 52% too small in GaN, ZnO and GaAs. Other boundaries' levels weren't checked. Cells half as long again moved five narrowings by 0.02 eV (14%) on average, and more than doubled 3C-SiC's, which is polar. The effect of strain or of carriers hasn't been checked against measurements."}, {"for": ["none"], "about": "Repeating the fault confines an edge that it doesn't bind, which lessens a narrowing or makes it negative. A lone fault has no such part. r²SCAN relaxed a member in the DFT code, with plane waves and PAW, and any other functional is a single point on that structure, scaled to its own volume but for HSE06 and TASK. Against 12 measured falls of an exciton's energy at stacking faults, HSE06's narrowing had a median error of 23% (0.03 eV). It was within 15% for six of seven faults in 4H-SiC and 78% too large for the (4,1) fault, and 31 to 52% too small in GaN, ZnO and GaAs. Other boundaries' levels weren't checked. Cells half as long again moved five narrowings by 0.02 eV (14%) on average, and more than doubled 3C-SiC's, which is polar."}], "members": [{"member": "−2% of biaxial strain", "HSE06": -0.001, "r2SCAN": -0.002, "TASK": -0.004}, {"member": "none", "HSE06": -0.003, "r2SCAN": -0.004, "TASK": -0.006}, {"member": "+2% of biaxial strain", "HSE06": -0.017, "r2SCAN": -0.018, "TASK": -0.02}], "agreement": {"margin": 0.01, "all methods": {"on_each_member's_sign": {"agree": 1, "disagree": 0, "too_close_to_tell": 2}, "on_each_pair's_order": {"agree": 2, "disagree": 0, "too_close_to_tell": 1}}, "r2SCAN against HSE06": {"on_each_member's_sign": {"agree": 1, "disagree": 0, "too_close_to_tell": 2}, "on_each_pair's_order": {"agree": 2, "disagree": 0, "too_close_to_tell": 1}, "mean_difference": -0.001, "mean_absolute_difference_as_percent_of_the_mean_size": null, "mean_absolute_difference_in_changes_between_members_as_percent_of_their_mean_size": 0.0}, "TASK against HSE06": {"on_each_member's_sign": {"agree": 1, "disagree": 0, "too_close_to_tell": 2}, "on_each_pair's_order": {"agree": 2, "disagree": 0, "too_close_to_tell": 1}, "mean_difference": -0.003, "mean_absolute_difference_as_percent_of_the_mean_size": null, "mean_absolute_difference_in_changes_between_members_as_percent_of_their_mean_size": 0.0}}}]}